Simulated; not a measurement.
{"formula": "Na3TlO2", "space_group": "Pnma", "property": "Seebeck coefficient against doping and temperature", "of": {"carriers": "holes"}, "method": {"name": "Boltzmann equation at a constant relaxation time, on HSE06's bands with spin–orbit coupling, as our own script fitted them to its levels and r²SCAN's", "program": "The DFT code and BoltzTraP2 26.3.1", "known_error": "In our only tests with gaps over 1 eV in r²SCAN, on three oxides and TiCoSb, whose gaps reach 2.2 eV, it fell short of all 14 measured coefficients, typically by a third. Our checks add no k-points between the lines that a note describes, so a value can occasionally be off by several times what they show, above all where many bands cross near an edge, as in a supercell."}, "notes": ["Each mass is that of one parabolic band with as many holes and the same conductivity or Seebeck coefficient.", "The values without an axis are for grains of all orientations side by side.", "While one sign of carrier conducts, the coefficient depends on how the relaxation time changes with energy, and not on its length. The second set of values has scattering in proportion to the density of states, which in doped crystals missed measurements by more, nearly always falling short, and sometimes had the wrong sign.", "Doping only moves the Fermi level in the static crystal's bands, which is crude at 10²¹ per cm³. Phonon drag and polarons are left out, and whether the crystal can be so doped or so heated isn't calculated.", "The remaining notes are on the crystal's structure and ground state.", "The gap in r²SCAN is typically 20 to 30% too narrow, by our tests."], "caution": "Some of these results are doubtful; see the notes after them.", "values": {"net_doping_per_cm3": [1e+18, 1e+19, 1e+20, 1e+21], "seebeck_coefficient_microvolt_per_K": {"300 K": [699, 501, 302, 109], "600 K": [758, 560, 361, 164], "900 K": [788, 589, 391, 191]}, "seebeck_coefficient_with_scattering_by_density_of_states_microvolt_per_K": {"300 K": [694, 496, 297, 101], "600 K": [752, 553, 355, 159], "900 K": [787, 589, 390, 194]}, "seebeck_coefficient_by_axis_microvolt_per_K": {"a": {"300 K": [null, null, null, null], "600 K": [774, 576, 377, 180], "900 K": [794, 596, 397, 194]}, "b": {"300 K": [715, 516, 318, 128], "600 K": [780, 582, 384, 185], "900 K": [810, 611, 412, 212]}, "c": {"300 K": [690, 491, 292, 94], "600 K": [739, 541, 342, 143], "900 K": [766, 568, 369, 169]}}, "conductivity_over_relaxation_time_1e18_per_ohm_m_s": {"300 K": [0.0085, 0.085, 0.85, 8.4], "600 K": [0.0082, 0.082, 0.82, 8.1], "900 K": [0.0079, 0.079, 0.79, 7.7]}, "conductivity_over_relaxation_time_by_axis_1e18_per_ohm_m_s": {"a": {"300 K": [null, null, null, 1.0], "600 K": [0.0011, 0.011, 0.11, 1.1], "900 K": [0.0011, 0.011, 0.11, 1.1]}, "b": {"300 K": [0.009, 0.09, 0.91, 10], "600 K": [0.01, 0.1, 1.0, 11], "900 K": [0.011, 0.11, 1.1, 11]}, "c": {"300 K": [0.015, 0.15, 1.5, 14], "600 K": [0.013, 0.13, 1.3, 12], "900 K": [0.012, 0.12, 1.2, 11]}}, "fermi_level_below_the_valence_band_top_eV": {"300 K": [-0.16, -0.1, -0.03, 0.06], "600 K": [-0.35, -0.23, -0.11, 0.04], "900 K": [-0.56, -0.38, -0.2, 0.0]}, "conductivity_mass_in_electron_masses": {"300 K": [3.3, 3.3, 3.3, 3.4], "600 K": [3.4, 3.4, 3.4, 3.5], "900 K": [3.6, 3.6, 3.6, 3.7]}, "seebeck_mass_in_electron_masses": {"300 K": [4.9, 4.9, 4.8, 4.0], "600 K": [3.9, 3.9, 3.8, 3.5], "900 K": [3.3, 3.3, 3.2, 3.0]}, "highest_power_factor_over_relaxation_time_1e10_W_per_m_K2_s": {"300 K": 11, "600 K": 22, "900 K": 28}, "doping_at_that_power_factor_per_cm3": {"300 K": 5e+20, "600 K": 9e+20, "900 K": 1e+21}, "seebeck_coefficient_at_that_power_factor_microvolt_per_K": {"300 K": 170, "600 K": 170, "900 K": 191}, "gap_of_these_bands_eV": 2.67}, "structure": {"cell": {"a": 11.419, "b": 6.68, "c": 5.347}, "sites": [["Na", "4c", 0.0769, 0.25, 0.2528], ["Na", "8d", 0.1662, -0.0019, 0.7522], ["Tl", "4c", 0.4093, 0.25, 0.7401], ["O", "4a", 0, 0, 0], ["O", "4c", 0.2427, 0.25, 0.4916]], "relaxed_in": "r²SCAN", "starting_structure": "a measured one from the Crystallography Open Database"}, "ground_state": {"method": "r²SCAN", "program": "dft", "energy_above_hull_meV_per_atom": 0, "magnetic_order": "none"}, "notes_on_the_results": {"notes": ["The bands are r²SCAN's, corrected by a fit to HSE06's own levels at 36 k-points. Near the edges the fit misses a point that is left out of it by about 2 meV, on average.", "The bands have a gap of 2.67 eV.", "Within 0.3 eV of their top, the valence bands have maxima at the zone-boundary point k = (0.5, 0, 0.5) (one valley, shared by 2 bands). Here k is in the reciprocal axes of the conventional cell. Valleys with a barrier of under 15 meV between them count as one. Where two bands cross, the interpolation can make the crossing look like a valley.", "The sums count the calculated bands' states within 1.2 eV of the band edges, with BoltzTraP2's limit on the Fermi function's argument (fd._FD_XMAX) set to 60. For the second set, our script finds the mean squared velocity at each energy in bins of 0.005 meV, on up to eight randomly shifted k-meshes.", "BoltzTraP2 interpolated the bands from 351 k-points that symmetry leaves distinct, and misses further points near the edges by about 1 meV. The crystal's lattice planes lie up to 11.4 Å apart, so each k-point near a band edge was put on a line of 12 across the zone, at right angles to those planes. As a check, the sums were repeated with lines of half as many, and with a Fourier series that is smoother from one line to the next, each time with other random shifts. That changes the given tables of Seebeck coefficients and conductivities by 5% or less, with a coefficient's size taken as at least 86 μV/K and at most 500. Any that it changes by over 5%, or doesn't give, is null, as is an axis's coefficient wherever its conductivity is. So is any mass or power factor that rests on one, or itself changes by over 10%, or whose best doping isn't settled.", "The highest power factor is sought among the dopings of 10¹⁷ to 10²¹ per cm³ that give the coefficient the carriers' own sign, and leave the Fermi level within 0.5 eV of the gap. At 900 K it is still rising at one of those limits."]}, "run_times": {"this_property": ["r²SCAN+SOC single point with band energies, 6 runs (24 atoms, 24 k-points): from 11 s (bands at 9 k-points) to 90 s (bands at 73 k-points) on 16 vCPUs, summing to 3.1 min.", "Gaussian-process model of a hybrid's correction to the bands, 3 runs: 1 to 2 s each on 4 vCPUs, summing to 4 s.", "HSE06+SOC single point with band energies, 5 runs (24 atoms, 12 k-points, bands at 6 k-points, light settings): 1.8 to 3.7 min each on 32 vCPUs (Intel Xeon), summing to 12 min.", "r²SCAN+SOC single point with band energies, 3 runs (24 atoms, 24 k-points, bands at 66 k-points): 53 to 89 s each on 16 vCPUs (Intel Xeon), summing to 3.5 min.", "BoltzTraP2, band interpolation and Boltzmann transport, 3 runs (24 atoms, 9 bands): from 9 s (224 irreducible k-points) to 10 s (351 irreducible k-points) on 4 vCPUs (AMD EPYC), summing to 29 s.", "BoltzTraP2, band interpolation and search for valleys (24 atoms, 9 bands, 159 irreducible k-points): 2 s on 4 vCPUs (AMD EPYC).", "Together these used 7.9 vCPU-hours."]}}